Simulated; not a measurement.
{"formula": "Co5Zn2GeB2", "space_group": "P4/mbm", "property": "orbital make-up of the electronic states", "method": {"name": "r²SCAN, with Löwdin's projections of the states", "program": "our DFT code", "known_error": "In our tests on 61 crystals, our DFT code and VASP agreed within 0.05 eV on a centre and 1 point on a share nine times in ten, but another choice of orbitals often changes a share by 10 to 60% of itself, and typically moves a centre by 0.1 eV, or by 0.3 for an early metal's d and 0.7 for a metal's p."}, "notes": ["Our DFT code projects the states on free atoms' orbitals, made orthogonal by Löwdin's method, and our own script averages over energy, so counts and shares are approximate.", "A shell's centre is the mean energy of the middle 80% of its filled states, over all its element's atoms, and its marks are the means around their 10% and 90% points. Its count includes its share of the bonds, so a formally empty shell has one too.", "In our tests against measurement (in arXiv:1505.05245 and arXiv:2007.11150), r²SCAN put the d states of Zn and Cd 1.6 to 3.2 eV too high.", "Energies are from the Fermi level, and states are counted down to −12 eV, or −17 for Zn 3d, Ge 4s, Ge 4p and B 2p. A shell may have gaps between its marks, so its centre is a mean and needn't be a level. Weight in a distant band can pull a mark far out, and the centre too.", "Densities of states are of both spins, and are converged to about 5%, except beside narrow peaks and in dips. Those at the Fermi level are averaged over about 0.1 eV, so beside a steep edge they take in its tail.", "The rest of the states lies in shells that aren't named, such as most elements' outer s, or in no orbital, as between the atoms. Most metals' empty p shells aren't projected on, so their neighbours' counts and shares take in part of that weight.", "The remaining notes are on the crystal's structure and ground state.", "r²SCAN puts the magnetic metals Cr, Fe and Co too low in energy beside many of their compounds, so one that has been made can seem unstable, most of all where that element is among its competing phases."], "caution": "The crystal's structure or ground state is in some doubt; see the notes after the results.", "values": {"filled_shells": {"Co 3d": {"electrons_per_atom": 8.0, "centre_eV": -2.0, "lower_mark_eV": -4.7, "upper_mark_eV": -0.7}, "Zn 3d": {"electrons_per_atom": 10.0, "centre_eV": -7.41, "lower_mark_eV": -7.9, "upper_mark_eV": -6.6}, "Ge 4s": {"electrons_per_atom": 1.4, "centre_eV": -10.1, "lower_mark_eV": -12.7, "upper_mark_eV": -5.6}, "Ge 4p": {"electrons_per_atom": 3.1, "centre_eV": -4.82, "lower_mark_eV": -8.9, "upper_mark_eV": -2.1}, "B 2p": {"electrons_per_atom": 2.8, "centre_eV": -4.85, "lower_mark_eV": -8.1, "upper_mark_eV": -2.1}}, "states_at_the_fermi_level_per_eV_per_atom": 0.21, "mean_states_per_eV_per_atom_in_ranges_from_the_fermi_level": {"−1.5 to 0 eV": 1.25, "−0.3 to 0 eV": 0.3, "0 to 0.3 eV": 0.26, "0 to 1.5 eV": 0.44}, "shares_at_the_fermi_level_percent": {"Co 3d": 78, "B 2p": 6, "Ge 4p": 4, "Zn 3d": 1, "the rest": 11}, "states_at_the_fermi_level_per_eV_per_atom_of_its_element": {"Co 3d": 0.33, "Zn 3d": 0.008, "Ge 4s": 0.002, "Ge 4p": 0.084, "B 2p": 0.061}}, "structure": {"cell": {"a": 8.637, "c": 2.71}, "sites": [["Co", "2c", 0, 0.5, 0.5], ["Co", "8j", 0.0718, 0.2156, 0.5], ["Zn", "4g", 0.1752, 0.6752, 0], ["Ge", "2a", 0, 0, 0], ["B", "4g", 0.3763, 0.8763, 0]], "relaxed_in": "r²SCAN", "starting_structure": "a calculated one from the Alexandria database"}, "ground_state": {"method": "r²SCAN", "program": "our DFT code", "energy_above_hull_meV_per_atom": 53, "magnetic_order": "antiferromagnetic", "kind_of_order_is_decided_in_this_method": false}, "notes_on_the_results": {"notes": ["Within 1.5 eV of the Fermi level the density of states, per eV and atom and averaged over about 0.1 eV, is highest (2.07) at −1.20 eV. It stays above half of that from −1.78 to −0.53 eV, which reaches beyond those 1.5 eV. Within 1.5 eV of the Fermi level it is lowest (0.21) at +0.05 eV.", "The remaining notes are on the crystal's structure and ground state.", "The magnetic order is undecided, since the lowest states are too close to rank with confidence. DFT often gives a metal weak moments that the real one lacks, so this one's may not be real."]}, "run_times": {"this_property": ["Our DFT code, r²SCAN single point with density of states (20 atoms, 208 k-points, 1,536-point k-mesh for the density of states, spin-polarised): 4.4 min on 16 vCPUs (Intel Xeon)."]}}